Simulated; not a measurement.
{"formula": "Ir3S8", "space_group": "R-3", "property": "pair of antisites", "of": {"defect": "Ir and S on each other's sites", "charge": 0}, "method": {"name": "r²SCAN supercell, relaxed in a fixed cell", "program": "dft", "known_error": "It wasn't checked against measurement; in our tests larger cells changed it by up to 0.52 eV, and may change it by more where the two atoms aren't neighbours or leave their sites."}, "notes": ["Two nearby atoms of unlike elements, from among Ir and S, were exchanged in an antiferromagnetic supercell of 88 atoms that repeats every 11.4 Å, and all atoms were relaxed in the fixed cell.", "Only the neutral defect was calculated, though in a crystal with a gap a charged one may cost less.", "An element's sites are numbered in the order in which the structure lists them.", "The values leave out spin–orbit coupling.", "The remaining notes are on the crystal's structure and ground state.", "The ground state's two gaps alone don't show whether spin–orbit coupling has inverted the bands.", "r²SCAN can choose the wrong magnetic order, or give one to a crystal that really has none."], "caution": "The crystal's structure or ground state is in some doubt; see the notes after the results.", "structure": {"cell": {"a": 7.993, "c": 9.965}, "sites": [["Ir", "9d", 0.5, 0, 0.5], ["S", "6c", 0, 0, 0.129], ["S", "18f", 0.0207, 0.2641, 0.3678]], "relaxed_in": "r²SCAN", "starting_structure": "a calculated one from the Materials Project"}, "values": {"energy_to_exchange_two_nearby_atoms_eV": 4.73}, "ground_state": {"method": "r²SCAN", "program": "dft", "energy_above_hull_meV_per_atom": 0, "magnetic_order": "antiferromagnetic"}, "notes_on_the_results": {"notes": ["The cheapest pair that stays exchanged is Ir–S2 (2.39 Å), whose exchange takes 4.73 eV.", "The mean distance to the atoms that were nearest to each site goes from 2.37 to 2.51 Å with S on Ir's site (5 S and 1 Ir, which end at 2.02 to 2.86 Å) and from 2.30 to 2.41 Å with Ir on S2's site (2 S and 1 Ir, which end at 2.18 to 2.75 Å). Those atoms are each site's nearest before the swap, and needn't be so afterwards. The distances that shorten by 0.4 Å or more, to under 3.6 Å, are 1 Ir–S from 3.22 to 2.37 Å, 1 Ir–S from 3.13 to 2.49 Å, 1 Ir–S from 4.04 to 3.57 Å, 1 S–S from 3.58 to 3.07 Å and 1 S–S from 3.84 to 3.42 Å. One S atom moves by 0.7 Å.", "It has a net moment of 1.95 μB. The crystal's gap in r²SCAN is 0.07 eV, and the swap leaves no level deep in it, and no free electrons or holes.", "A learned potential (PET-OMat) finds that Ir–S2 (2.39 Å) goes back, so DFT started that pair from the undistorted crystal. Also relaxed: Ir–S1 (2.34 Å), 0.38 eV higher; Ir–S2 (3.58 Å), 0.92 eV higher; Ir–S2 (3.57 Å), 1.18 eV higher; Ir–S2 (3.84 Å), 1.67 eV higher. Ir–S2 (2.37 Å) doesn't count, since on relaxing one of the two atoms goes back to its own site. But the exchange of Ir–S2 (2.37 Å) then leaves another defect, with an atom of Ir 2.6 Å from the nearest Ir site. That takes only about 4.1 eV, on the relaxation's k-points and with no further check, so the crystal may disorder more easily than its swap suggests. The relaxation kept any symmetry that the pair has, which may be all that stops its atoms from going back.", "The remaining notes are on the crystal's structure and ground state.", "Learned potentials relaxed some other structures of this formula and put them higher, and DFT didn't calculate them, so one may still be lower.", "In r²SCAN, a gap as narrow as this crystal's is often half the real one, or less."]}, "run_times": {"this_property": ["The learned potential PET-OMat, relaxations of a supercell with an antisite pair, 2 runs (88 atoms, 3 defect positions): 50 s to 1.7 min each on 16 vCPUs.", "r²SCAN relaxation in a fixed cell, 8 runs (88 atoms, 2×2×2 k-mesh, spin-polarised): from 1.8 min (6 steps) to 8.4 min (26 steps) on 16 vCPUs (AMD EPYC), summing to 37 min.", "r²SCAN single point, 27 runs (spin-polarised): from 13 s (22 atoms, 128 k-points) to 4.6 min (88 atoms, 32 k-points) on 16 vCPUs (AMD EPYC), summing to 43 min.", "r²SCAN single point (22 atoms, 32 k-points, spin-polarised): 19 s on 4 vCPUs (AMD EPYC).", "Together these used 22 vCPU-hours.", "Its runs, timed or not, include those on the perfect crystal."]}}